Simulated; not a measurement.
{"formula": "MgZn3O4", "space_group": "Cm", "property": "electronic permittivity and Born charges", "method": {"name": "HSE06 perturbation theory, with the ions held, on the structure from r²SCAN", "program": "dft", "known_error": "In our tests of HSE06 on 19 crystals without moments, the electronic permittivity was typically 2% from the measured one, and at worst 35% too low."}, "notes": ["Those differ slightly, which adds to the error of any difference between the runs, and can by itself fail a check.", "The indices and the reflectance, at normal incidence, hold well below the gap and above the vibrations, and the polarisability is by Clausius and Mossotti's relation. A single permittivity is a mean over directions, and the single index and the reflectance follow from the mean electronic permittivity. The principal indices are listed lowest first, and the birefringence is their spread.", "Tensors have x along a and y in the plane of a and b, and a Born tensor is that of the atom at its site's listed position, with a row for each direction of the field. An element's sites are numbered in the structure's order.", "The structure's stability wasn't tested in HSE06.", "The remaining notes are on the crystal's structure and ground state.", "The gap of an oxide of Zn, Cd, In or tetravalent Sn in r²SCAN is often half the real one."], "caution": "Some of these results are doubtful; see the notes after them.", "structure": {"cell": {"a": 11.784, "b": 3.25, "c": 5.609, "beta": 118.43}, "sites": [["Mg", "2a", 0, 0, 0], ["Zn", "2a", 0.2474, 0, 0.9094], ["Zn", "2a", 0.4985, 0, 0.495], ["Zn", "2a", 0.7481, 0, 0.4147], ["O", "2a", 0.0565, 0, 0.7219], ["O", "2a", 0.3064, 0, 0.3042], ["O", "2a", 0.5571, 0, 0.2204], ["O", "2a", 0.8096, 0, 0.8084]], "relaxed_in": "r²SCAN", "starting_structure": "a calculated one from the Materials Project"}, "values": {"electronic_permittivity": 3.47, "refractive_index": 1.86, "principal_refractive_indices": [1.853, 1.863, 1.869], "birefringence": 0.016, "reflectance_below_the_gap": 0.091, "electronic_polarisability_Å3_per_formula_unit": 10.2, "electronic_permittivity_tensor": [[3.48, 0, 0.02], [0, 3.47, 0], [0.02, 0, 3.44]], "born_charges_e": [{"site": "Mg", "mean": 1.92, "tensor": [[1.98, 0, 0.05], [0, 1.81, 0], [0.04, 0, 1.99]]}, {"site": "Zn1", "mean": 2.06, "tensor": [[1.96, 0, 0.03], [0, 2.07, 0], [0.03, 0, 2.13]]}, {"site": "Zn2", "mean": 2.03, "tensor": [[2.12, 0, 0.08], [0, 2.07, 0], [0.09, 0, 1.91]]}, {"site": "Zn3", "mean": 2.04, "tensor": [[2.09, 0, -0.08], [0, 2.07, 0], [-0.08, 0, 1.97]]}, {"site": "O1", "mean": -2.0, "tensor": [[-1.93, 0, -0.18], [0, -2.12, 0], [-0.18, 0, -1.95]]}, {"site": "O2", "mean": -2.11, "tensor": [[-2.14, 0, -0.03], [0, -2.07, 0], [0.01, 0, -2.1]]}, {"site": "O3", "mean": -1.93, "tensor": [[-2.2, 0, -0.01], [0, -1.68, 0], [-0.01, 0, -1.92]]}, {"site": "O4", "mean": -2.02, "tensor": [[-1.87, 0, 0.13], [0, -2.14, 0], [0.09, 0, -2.04]]}]}, "ground_state": {"method": "r²SCAN", "program": "dft", "energy_above_hull_meV_per_atom": 25, "magnetic_order": "none"}, "notes_on_the_results": {"notes": ["The field's k-mesh was a little too coarse. So HSE06's response is corrected by two thirds of the change that r²SCAN shows from that mesh to a converged one, since HSE06's electronic permittivity changed by about that share in our tests. Uncorrected, the mean electronic permittivity is 3.41."]}, "run_times": {"this_property": ["HSE06 single point (8 atoms, 48 k-points): 10 s on 16 vCPUs (AMD EPYC).", "HSE06 DFPT permittivity and Born charges with their ground state (8 atoms, 48 k-points): 4.3 min on 16 vCPUs (AMD EPYC).", "r²SCAN DFPT permittivity and Born charges with their ground state (8 atoms, 48 k-points): 49 s on 4 vCPUs (AMD EPYC).", "r²SCAN DFPT permittivity and Born charges with their ground state (8 atoms, 160 k-points, further k-points of its own for the field's response): 32 s on 16 vCPUs (AMD EPYC).", "Together these used 83 vCPU-minutes."]}}